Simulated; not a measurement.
{"formula": "K4Si23", "space_group": "Pm-3n", "property": "electric field gradients and quadrupole couplings", "method": {"name": "r²SCAN", "program": "dft", "known_error": "In our tests on 74 crystals, 83 quadrupole couplings of various elements lay typically 10% from the measured ones, and within 25% four times in five, though small ones can be far off."}, "notes": ["The gradients are for atoms at rest. Vzz is the tensor's principal value of largest size. A coupling is the size of eQVzz/h, for the isotope's tabulated quadrupole moment Q (Stone, IAEA, INDC(NDS)-0833, 2021). A site's number counts its element's sites in the structure's order."], "caution": "Some of these results are doubtful; see the notes after them.", "values": {"sites": {"K1": {"Vzz_1e21_V_per_m2": 0.0}, "K2": {"Vzz_1e21_V_per_m2": -0.42, "asymmetry": 0.0, "Vzz_axis": "along ⟨100⟩", "isotope": "39K", "quadrupole_coupling_size_MHz": 0.607, "highest_NQR_line_MHz": 0.304}, "Si1": {"Vzz_1e21_V_per_m2": 0.61, "asymmetry": 0.0}, "Si2": {"Vzz_1e21_V_per_m2": -0.74, "asymmetry": 0.0}, "Si3": {"Vzz_1e21_V_per_m2": 0.88, "asymmetry": 0.4}}}, "structure": {"cell": {"a": 10.294}, "sites": [["K", "2a", 0, 0, 0], ["K", "6c", 0.25, 0, 0.5], ["Si", "6d", 0.25, 0.5, 0], ["Si", "16i", 0.1849, 0.1849, 0.1849], ["Si", "24k", 0, 0.1186, 0.3066]], "relaxed_in": "r²SCAN", "starting_structure": "a calculated one from the Materials Project"}, "ground_state": {"method": "r²SCAN", "program": "dft", "energy_above_hull_meV_per_atom": 11, "magnetic_order": "none"}, "notes_on_the_results": {"notes": ["At K2, a coarser mesh of k-points changes the gradient by 12%.", "At Si1, Si2 and Si3, a coarser mesh of k-points may change the gradient by up to a quarter, or by 0.04 × 10²¹ V/m² where it is small.", "The remaining notes are on the crystal's structure and ground state.", "The ground state's Fermi level lies about 0.7 eV above a gap of about 1.3 eV, with 8 electrons between them for every 54 atoms."]}, "run_times": {"this_property": ["r²SCAN single point with electric field gradients, 2 runs (54 atoms): 12 s (54 k-points) and 14 s (5×5×5 k-mesh) on 16 vCPUs (AMD EPYC)."]}}